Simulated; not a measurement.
{"material": "amorphous Ta₆₈Ge₂₄Te₈ oxide", "family": "optical oxide films and glasses", "design": {"base": "Ta", "second": "Ge", "second_percent": 24, "third": "Te", "third_percent": 8, "fourth": null, "fourth_percent": 0}, "nominal_atomic_percent": {"Ge": 7.19, "O": 70.06, "Ta": 20.36, "Te": 2.4}, "method": "One cell of this glass, which learned potentials quenched from the melt and DFT then relaxed. One cell's values scatter about the glass's. Springs kept the hot anions from pairing. So fast a quench leaves more disorder than a real glass has, and the composition may really crystallise or unmix. VASP then calculated the cells in r²SCAN+rVV10 at one k-point, without spin. A cell counts as relaxed if no force is over 0.15 eV/Å. A learned potential proposes how the ions follow a strain or a field, and directions in which it slides are pinned. That can leave one cell's modulus a fifth too high. The moduli are Voigt's averages, an upper bound. Neighbours are counted within 1.32 times the cation's usual distance to its three nearest anions, and their means are over the cations. The mean bond length averages each kind of bond's median. The formation energy is from the elements' crystals and molecules, whose runs had their own cutoff and k-meshes, with no correction. The electrons' responses are plain r²SCAN's. The spectrum is of independent electrons on a finer mesh, with the empty bands raised by HSE06's shift. Tauc's line is fitted where α is 30,000 to 200,000 per cm, and no gap is given where it ends well below the cells' lowest transitions. The index is at 633 nm, from ε∞ in a finite field, with that spectrum's dispersion.", "check_against_measurements": {"summary": "Against measurements on dense films and bulk glasses of oxides and oxynitrides, this method's mean error, and its root-mean-square error in a change, were: density 1% low and 5% (45 cases); Young's modulus 18% low and 21% (29 cases); index 1% high and 3% (34 cases); dielectric constant κ 3% low and 37% (76 cases); Tauc gap 13% low and 23% (31 cases, and 1 with no value). Over amorphous materials of all sorts, they were 1% high and 2% for 50 bond lengths, and 1% high and 13% for 53 coordination numbers. No formation energy or thermal conductivity was compared.", "properties": {"density": {"bar": "met", "least_change_taken_as_resolved": "12%"}, "Young's modulus": {"bar": "missed, with an error in a change of 21% (23% among films), against a bar of 11% and 64% for predicting no change", "least_change_taken_as_resolved": "26%"}, "refractive index": {"bar": "missed, with an error in a change of 4.1% among films, against a bar of 3.5% and 19% for predicting no change", "least_change_taken_as_resolved": "7%"}, "dielectric constant κ": {"bar": "missed, with an error in a change of 37% (45% among films), against a bar of 15% and 90% for predicting no change", "least_change_taken_as_resolved": "57%"}, "Tauc gap": {"bar": "missed, with an error in a change of 23%, against a bar of 9% and 39% for predicting no change", "least_change_taken_as_resolved": "26%"}, "mean bond length": {"bar": "missed, with an error in a change of 2.7% among films, against a bar of 2% and 22% for predicting no change", "least_change_taken_as_resolved": "4%"}, "mean coordination number": {"bar": "missed, with an error in a change of 13% (15% among films), against a bar of 10% and 69% for predicting no change", "least_change_taken_as_resolved": "17%"}}}, "atoms_in_the_cell": {"Ge": 7, "O": 68, "Ta": 20, "Te": 2}, "density_g_per_cm3": 6.665, "youngs_modulus_gpa": 87.995, "mean_coordination": 5.138, "mean_bond_length_angstrom": 1.915, "formation_energy_ev_per_atom": -2.619, "static_dielectric_constant": 15.163, "refractive_index": 2.01, "tauc_gap_ev": 4.562, "bulk_modulus_gpa": 63.011, "shear_modulus_gpa": 34.719, "electronic_dielectric_constant": 3.886, "hse06_gap_between_levels_at_gamma_ev": 4.228, "failures": [], "structure_from_the_learned_potential": {"cubic_cell_side_angstrom": 11.095, "positions_angstrom": {"Ge": [[5.848, 7.505, 1.345], [0.942, 9.395, 10.302], [0.288, 4.23, 0.358], [0.718, 4.872, 4.662], [4.277, 6.236, 7.611], [4.518, 11.051, 8.412], [0.801, 7.088, 1.206]], "O": [[3.427, 4.876, 6.904], [8.099, 3.043, 7.273], [3.151, 1.222, 8.799], [2.508, 2.319, 6.032], [8.661, 1.019, 9.352], [8.6, 3.689, 4.506], [6.712, 7.489, 2.857], [0.994, 6.615, 4.975], [4.89, 9.01, 1.412], [10.718, 0.003, 2.63], [1.485, 2.926, 8.42], [7.31, 8.398, 5.608], [1.284, 10.454, 0.525], [1.835, 4.478, 10.657], [10.777, 1.563, 7.111], [5.753, 3.133, 2.167], [2.939, 7.501, 7.662], [5.176, 0.25, 2.628], [7.943, 4.984, 2.363], [5.038, 7.029, 6.252], [3.301, 10.788, 7.066], [4.51, 3.423, 9.335], [10.557, 5.051, 3.475], [0.333, 8.365, 6.99], [4.569, 10.335, 10.043], [9.514, 6.261, 5.853], [9.359, 1.181, 5.096], [7.658, 9.694, 9.227], [2.544, 8.927, 5.193], [8.023, 10.099, 3.404], [2.312, 4.408, 4.219], [0.246, 8.383, 2.222], [7.074, 1.633, 3.909], [7.326, 7.479, 8.031], [2.09, 6.356, 2.126], [5.411, 9.605, 7.739], [4.461, 1.372, 0.519], [10.184, 3.687, 10.243], [1.344, 7.761, 10.783], [10.408, 9.558, 4.781], [10.379, 9.578, 9.77], [9.421, 7.565, 3.676], [7.11, 11.053, 0.363], [7.159, 5.816, 4.881], [9.064, 10.071, 7.173], [4.837, 6.052, 1.372], [5.39, 3.052, 6.445], [2.278, 1.123, 2.456], [10.085, 0.899, 0.191], [5.774, 1.208, 8.367], [11.024, 3.942, 5.926], [9.082, 9.434, 1.006], [4.847, 6.748, 9.248], [1.832, 9.806, 8.877], [1.822, 1.812, 10.983], [3.302, 3.712, 1.842], [4.104, 7.261, 3.674], [8.331, 2.429, 1.312], [6.033, 5.044, 7.924], [6.85, 10.892, 5.979], [0.212, 2.951, 1.552], [4.727, 4.875, 4.173], [10.771, 5.807, 0.826], [6.771, 7.615, 10.987], [4.233, 2.193, 4.181], [7.307, 3.29, 9.846], [1.034, 10.8, 6.417], [5.178, 9.421, 4.393]], "Ta": [[1.822, 1.309, 7.338], [9.438, 2.858, 6.049], [6.138, 3.078, 8.265], [10.621, 7.632, 5.445], [8.838, 2.434, 10.56], [0.69, 1.042, 1.282], [3.983, 1.955, 2.343], [10.233, 10.965, 6.125], [5.323, 10.775, 0.599], [8.784, 5.741, 3.851], [7.44, 3.122, 2.77], [3.941, 3.646, 5.459], [2.709, 2.957, 9.822], [7.18, 9.332, 7.36], [3.618, 5.376, 2.647], [9.798, 9.476, 2.707], [2.155, 9.059, 7.123], [6.065, 7.314, 4.739], [6.58, 10.942, 4.165], [8.827, 10.458, 10.418]], "Te": [[3.482, 9.058, 3.567], [6.73, 6.32, 9.398]]}}, "structure_relaxed_by_dft": {"cubic_cell_side_angstrom": 11.087, "positions_angstrom": {"Ge": [[5.865, 7.493, 1.336], [0.984, 9.395, 10.318], [0.287, 4.214, 0.336], [0.712, 4.908, 4.624], [4.294, 6.22, 7.631], [4.521, 11.038, 8.401], [0.799, 7.075, 1.19]], "O": [[3.417, 4.877, 6.894], [8.094, 3.07, 7.271], [3.163, 1.207, 8.809], [2.507, 2.317, 6.018], [8.686, 0.999, 9.314], [8.608, 3.696, 4.482], [6.714, 7.473, 2.864], [0.955, 6.658, 4.948], [4.92, 9.011, 1.413], [10.677, 0.006, 2.642], [1.514, 2.915, 8.426], [7.318, 8.374, 5.611], [1.309, 10.451, 0.561], [1.848, 4.465, 10.654], [10.773, 1.576, 7.099], [5.746, 3.098, 2.123], [2.954, 7.495, 7.684], [5.164, 0.263, 2.611], [7.913, 4.993, 2.347], [5.031, 7.016, 6.256], [3.3, 10.797, 7.04], [4.529, 3.409, 9.328], [10.547, 5.072, 3.428], [0.35, 8.343, 7.013], [4.585, 10.317, 10.031], [9.497, 6.218, 5.838], [9.336, 1.2, 5.107], [7.649, 9.682, 9.223], [2.56, 8.923, 5.196], [7.991, 10.105, 3.424], [2.316, 4.434, 4.207], [0.197, 8.381, 2.166], [7.065, 1.649, 3.916], [7.335, 7.461, 8.027], [2.066, 6.357, 2.152], [5.394, 9.583, 7.731], [4.392, 1.365, 0.496], [10.184, 3.653, 10.21], [1.416, 7.763, 10.789], [10.406, 9.562, 4.772], [10.395, 9.54, 9.811], [9.396, 7.574, 3.695], [7.104, 0.048, 0.322], [7.139, 5.79, 4.885], [9.082, 10.003, 7.165], [4.829, 6.055, 1.365], [5.39, 3.053, 6.437], [2.251, 1.15, 2.489], [10.06, 0.859, 0.199], [5.786, 1.2, 8.33], [11.04, 3.949, 5.884], [8.996, 9.432, 1.029], [4.886, 6.765, 9.261], [1.845, 9.833, 8.876], [1.764, 1.807, 10.976], [3.295, 3.721, 1.821], [4.098, 7.267, 3.674], [8.358, 2.429, 1.324], [6.011, 5.048, 7.92], [6.857, 10.878, 5.999], [0.191, 2.953, 1.562], [4.736, 4.879, 4.169], [10.753, 5.803, 0.776], [6.812, 7.592, 10.982], [4.241, 2.185, 4.178], [7.303, 3.272, 9.846], [1.021, 10.78, 6.434], [5.158, 9.427, 4.399]], "Ta": [[1.834, 1.3, 7.337], [9.448, 2.879, 6.049], [6.152, 3.074, 8.26], [10.566, 7.645, 5.479], [8.84, 2.401, 10.546], [0.681, 1.043, 1.318], [3.976, 1.966, 2.336], [10.219, 10.965, 6.124], [5.329, 10.783, 0.591], [8.765, 5.736, 3.847], [7.433, 3.133, 2.752], [3.934, 3.641, 5.462], [2.733, 2.928, 9.84], [7.178, 9.323, 7.361], [3.611, 5.377, 2.652], [9.764, 9.461, 2.717], [2.16, 9.048, 7.127], [6.059, 7.298, 4.747], [6.56, 10.962, 4.181], [8.838, 10.437, 10.422]], "Te": [[3.48, 9.055, 3.575], [6.751, 6.312, 9.394]]}}, "run_times": ["melt and quench on the learned potential PET-MAD-S 1.6 (with VASP's single points, to correct its pressure), 6 runs (97 to 100 atoms): 7,537 to 9,080 s each on 4 vCPUs (AMD EPYC).", "r²SCAN+rVV10 relaxation in VASP, 6 runs (97 to 100 atoms): 1,041 to 3,980 s each on 16 vCPUs (AMD EPYC, Intel Xeon).", "r²SCAN response to a field in VASP, 4 runs (97 to 100 atoms): 2,014 to 2,919 s each on 16 vCPUs (AMD EPYC).", "r²SCAN+rVV10 force constants in VASP, 4 runs (97 to 100 atoms): 926 to 1,309 s each on 16 vCPUs (AMD EPYC, Intel Xeon).", "r²SCAN+rVV10 elastic constants in VASP, 6 runs (97 to 100 atoms): 1,563 to 3,265 s each on 16 vCPUs (AMD EPYC).", "HSE06 levels in VASP, 4 runs (97 to 100 atoms): 241 to 423 s each on 16 vCPUs (AMD EPYC, Intel Xeon).", "r²SCAN optical spectrum in VASP, 4 runs (97 to 100 atoms): 820 to 1,575 s each on 16 vCPUs (AMD EPYC, Intel Xeon).", "r²SCAN response to a field in VASP (again, by damped steps, as the Born charges had missed their sum rule) (100 atoms): 5,409 s on 16 vCPUs (AMD EPYC)."]}